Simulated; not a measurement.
{"formula": "Ag3BiCd2O6", "space_group": "C2/m", "property": "point defect", "of": {"defect": "N on O's site", "site": ["O", "8j", 0.0926, 0.3454, 0.325]}, "method": {"name": "r²SCAN supercell at one k-point, searched from several starting structures in PBEsol, corrected for its size, and set against HSE06's band edges", "program": "VASP 6.6.1, with our DFT code for the band edges and the permittivity, and pydefect 0.10.1 for the correction", "known_error": "Twenty-four acceptors' levels were 0.26 eV from measured ones on average, and mostly too deep; formation energies were 0.5 eV off for Schottky and Frenkel pairs, nearly all in halides, and a like calculation of neutral oxygen vacancies was 0.8 eV off; those tests had no host whose gap r²SCAN closes."}, "notes": ["Only the nearest neighbours are listed, so longer bonds may be left out.", "The values leave out spin–orbit coupling.", "The remaining notes are on the crystal's structure and ground state.", "r²SCAN puts Cu's and Ag's filled d levels too high, so such a compound's gap is typically 0.8 to 1.5 eV too narrow, and can close."], "caution": "Some of these results are doubtful; see the notes after them.", "values": {"stable_charges": null, "transition_levels": null, "formation_energy_with_fermi_level_at_valence_band_top_eV": null, "formation_energy_with_fermi_level_in_mid_gap_eV": null}, "structure": {"cell": {"a": 5.834, "b": 10.142, "c": 6.689, "beta": 107.87}, "sites": [["Ag", "2a", 0, 0, 0], ["Ag", "4g", 0, 0.3494, 0], ["Bi", "2d", 0, 0.5, 0.5], ["Cd", "4h", 0, 0.1669, 0.5], ["O", "4i", 0.1289, 0, 0.3252], ["O", "8j", 0.0926, 0.3454, 0.325]], "relaxed_in": "r²SCAN", "starting_structure": "a guess, made by putting other elements into another crystal's structure, and relaxing or resizing it with learned potentials"}, "ground_state": {"method": "r²SCAN", "program": "our DFT code", "energy_above_hull_meV_per_atom": 0, "magnetic_order": "none"}, "notes_on_the_results": {"notes": ["Charges from +1 to −1 were calculated, in a supercell of 48 atoms whose images lie 9.5 Å apart. There, at one mean-value k-point, away from Γ, VASP relaxed nine defect structures with PBEsol, and then, with r²SCAN, the best at each charge that the defect held. A relaxation stops, often at its first step in the second functional, once it is predicted to gain under 4 meV more in the first or 8 meV in the second, and that gain is counted. One that runs out of steps may have up to 50 meV left. The size correction (after Kumagai and Oba) uses a static permittivity of 7.0 to 9.0 by axis, from our DFT code's perturbation theory with r²SCAN. That functional gives this crystal next to no gap, so the permittivity is a rough one, from a coarse k-mesh that avoids the points of high symmetry, and with the response to a field in HSE06. Of two sites it is on the one that is lowest at a charge of −1, by 0.04 eV in PBEsol. Its other charges were started only there, and on another site its levels may differ.", "The band edges are HSE06's, by our DFT code, 0.8 eV apart. Aligned by the mean electrostatic potential, HSE06's valence-band top lies 0.64 eV below r²SCAN's, and its conduction-band bottom 0.17 eV above r²SCAN's, whose bands overlap by 0.05 eV with the supercell's settings. Since its bands meet or nearly do, r²SCAN's edges needn't be the same states as HSE06's, so whatever rests on them is rough. Unless it is said below, a deep level stays put while those edges move, so its depth changes by that edge's shift.", "The defect's levels aren't settled, since at a charge of +1 and 0 the whole cell rearranged. Started from the same rearrangement, the perfect supercell gains nothing that matters in PBEsol, so the rearrangement is the defect's own, and reaches too far for this cell.", "The study goes on without counting those runs of the defect, so none of the numbers below is settled. That leaves no calculated state at a charge of 0, though one there may be stable. It may lie far lower, so any formation energy below may be far too high, and any charge beyond those that were calculated is a guess. As the Fermi level rises through the gap, the defect's charge goes from +1 to 0. (+1/0) isn't settled: at a charge of 0, a state that holds its electron may be missing. It isn't known whether the defect can turn negative.", "At a charge of +1, it has 1 O at 1.85 Å, 1 Bi at 2.15 Å, 1 Ag at 2.20 Å and 2 Cd at 2.23 to 2.37 Å, where O had 1 Ag at 2.07 Å, 1 Bi at 2.12 Å and 2 Cd at 2.31 Å, and lies 0.5 Å off the site.", "Formation energy, not settled: 6.23 eV with the Fermi level in mid-gap (5.86 eV at the valence-band top and 6.36 eV or less at the conduction-band bottom), with chemical potentials, counted from the elements at 0 K, of −1.03 eV for N and −0.57 eV for O, in equilibrium with elemental Ag, N₂ gas at 1000 K and 1 bar, solid CdO from the Materials Project and solid Bi₂CdO₄ from the Materials Project. By these energies the crystal can't form from O₂ at 1000 K and 1 bar (−1.10 eV for O), so the growth that needs the least of that gas is taken, whether or not it is the best.", "At a charge of +1 and 0 at least one starting structure didn't settle, or rearranged the whole cell, and is left out. Not every starting structure settled in the search for a distortion that traps an electron at a charge of +1, so a lower state at a charge of 0 may have been missed.", "These further numbers aren't settled. Another state at a charge of +1 isn't counted, since the whole cell rearranged. A state at a charge of 0 isn't counted, since the whole cell rearranged, and some of the charge is in a band. If they are counted, then by r²SCAN's own states, at +1 and 0, (+1/0) lies 0.04 eV inside the conduction band, the charge is +1 throughout the gap and the uncounted state at a charge of 0 misses being stable by 0.04 eV. A carrier in a wide orbital is counted from its band edge there, and moves with it from r²SCAN to HSE06. The energy of so spread an electron depends on the cell. At its one k-point, the perfect crystal's lowest empty level lies 0.48 eV above the conduction-band bottom. The formation energy in mid-gap is then 4.63 eV, under the conditions of growth that favour the defect most."]}, "run_times": {"this_property": ["Our DFT code, r²SCAN single point (12 atoms, 48 k-points): 8 s on 4 vCPUs (AMD EPYC).", "Our DFT code, HSE06 single point with band energies, 2 runs (12 atoms, 100 k-points, bands at 5 k-points): 2.2 to 2.4 min each on 16 vCPUs (AMD EPYC).", "Our DFT code, HSE06 single point (12 atoms, 100 k-points): 90 s on 16 vCPUs (AMD EPYC).", "Our DFT code, r²SCAN single point with band energies (12 atoms, 100 k-points, bands at 4 k-points): 13 s on 4 vCPUs (AMD EPYC).", "Our DFT code, r²SCAN DFPT permittivity and Born charges with their ground state (12 atoms, 45 k-points): 2.7 min on 16 vCPUs (AMD EPYC).", "Our DFT code, HSE06 DFPT permittivity and Born charges with their ground state (12 atoms, 45 k-points): 27 min on 16 vCPUs (AMD EPYC).", "Our DFT code, r²SCAN DFPT Γ-point phonons with their ground state (12 atoms, 45 k-points): 15 min on 16 vCPUs (AMD EPYC).", "pydefect, finite-size charge corrections, 9 runs: 2 to 4 s each on 4 vCPUs, summing to 23 s.", "Its runs, timed or not, include those on the perfect crystal, and any on an element, but not those behind its hull of competing phases."]}}